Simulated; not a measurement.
{"formula": "KGdMgS3", "space_group": "P2_1/m", "property": "band gap", "method": {"name": "HSE06, without phonons or spin–orbit coupling", "program": "dft", "known_error": "In our tests on 150 semiconductors to which it gave 1 to 4 eV, HSE06 missed the measured gap by 0.3 eV on average, and was up to about 1 eV too narrow in ionic ones."}, "notes": ["Whether the gap is direct is judged in the zone of the magnetic cell, which is twice as large as the crystal's primitive cell and folds its bands.", "HSE06 with spin–orbit coupling isn't set up here for magnets.", "The remaining notes are on the crystal's structure and ground state.", "r²SCAN+rVV10 can choose the wrong magnetic order, or give one to a crystal that really has none."], "structure": {"cell": {"a": 8.606, "b": 4.109, "c": 9.479, "beta": 104.86}, "sites": [["K", "2e", 0.1997, 0.25, 0.2214], ["Gd", "2e", 0.6666, 0.25, 0.1375], ["Mg", "2e", 0.0864, 0.25, 0.6081], ["S", "2e", 0.1148, 0.25, 0.8638], ["S", "2e", 0.5423, 0.25, 0.8447], ["S", "2e", 0.8023, 0.25, 0.4628]], "relaxed_in": "r²SCAN+rVV10", "starting_structure": "a calculated one from the Open Quantum Materials Database"}, "values": {"band_gap_eV": 3.72, "gap_type": "indirect, but nearly direct", "least_direct_gap_eV": 3.74, "band_gap_with_spin_orbit_eV": null}, "ground_state": {"method": "r²SCAN+rVV10", "program": "dft", "energy_above_hull_meV_per_atom": 110, "band_gap_eV": 3.1, "magnetic_order": "antiferromagnetic"}, "run_times": {"this_property": ["HSE06 single point with band energies (24 atoms, 12 k-points, bands at 8 k-points, spin-polarised): 80 s on 32 vCPUs (Intel Xeon)."]}}